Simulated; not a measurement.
{"series": "dissociative adsorption, as the crystal changes (reaction: Ga(CH₃)₃(g) → Ga(CH₃)₂* + CH₃*; face: (111)B-2×2; cover of the other sites: none; at two atoms of one trimer (bare As and bare As))", "what_changes": "the crystal", "about": "These values are gathered from the members' own records, and the series may have further members that aren't given here. A pair of members is compared in the methods that have both. The methods disagree on it if two put it in opposite orders, each by more than any stated margin, and it's otherwise too close to tell if one is within that margin. Signs are counted likewise. A percentage is null where the mean size is within the margin. Agreement between methods doesn't show that they're right.", "quantities": [{"quantity": "the barrier from the lowest earlier minimum on the surface to the saddle, in eV", "methods_and_checks": ["Plane-wave PAW DFT on slabs in the DFT code, with no zero-point terms. A learned potential proposed the structures, r²SCAN+rVV10 converged them, and any other method is a single point on those. This sort of step missed our check against measurements. Against 3 measured activation energies of hydrides' and HCl's sticking on Si(001) and Ge(001), with zero-point terms added and the lowest of our mechanisms for each, r²SCAN+rVV10 was off by 0.33 eV on average (98% of their mean size), and too low in each. On the same structures the error was 0.26 eV (77%) in HSE06-D3(BJ), 0.21 eV (62%) in rev-vdW-DF2, 0.19 eV (57%) in RPBE. An apparent activation energy of sticking is only a rough measure of the saddle's energy from the gas. RPBE has no dispersion term, so can put a state that dispersion binds, as it does a large adsorbed molecule, far too high. The methods' agreement is therefore also counted without it."], "members": [{"member": "GaAs", "note": "Its own record lists a doubt. ", "r²SCAN+rVV10": 1.4, "HSE06-D3(BJ)": 1.49, "rev-vdW-DF2": 1.29, "RPBE": 1.23, "ωB97M-V": 1.57}, {"member": "InAs", "note": "Its own record lists a doubt. In its lowest product a fragment is also bonded to a further atom of the surface, and other members may have missed such a form. ", "r²SCAN+rVV10": 1.52, "HSE06-D3(BJ)": 1.59, "rev-vdW-DF2": 1.45, "RPBE": 1.59}], "agreement": {"margin": 0.03, "all methods but RPBE": {"on_each_member's_sign": {"agree": 2, "disagree": 0}, "on_each_pair's_order": {"agree": 1, "disagree": 0}}, "all methods": {"on_each_member's_sign": {"agree": 2, "disagree": 0}, "on_each_pair's_order": {"agree": 1, "disagree": 0}}, "HSE06-D3(BJ) against r²SCAN+rVV10": {"on_each_member's_sign": {"agree": 2, "disagree": 0}, "on_each_pair's_order": {"agree": 1, "disagree": 0}, "mean_difference": 0.08, "mean_absolute_difference_as_percent_of_the_mean_size": 5.5, "mean_absolute_difference_in_changes_between_members_as_percent_of_their_mean_size": 16.7}, "rev-vdW-DF2 against r²SCAN+rVV10": {"on_each_member's_sign": {"agree": 2, "disagree": 0}, "on_each_pair's_order": {"agree": 1, "disagree": 0}, "mean_difference": -0.09, "mean_absolute_difference_as_percent_of_the_mean_size": 6.2, "mean_absolute_difference_in_changes_between_members_as_percent_of_their_mean_size": 33.3}, "RPBE against r²SCAN+rVV10": {"on_each_member's_sign": {"agree": 2, "disagree": 0}, "on_each_pair's_order": {"agree": 1, "disagree": 0}, "mean_difference": -0.05, "mean_absolute_difference_as_percent_of_the_mean_size": 8.2, "mean_absolute_difference_in_changes_between_members_as_percent_of_their_mean_size": 200.0}}}, {"quantity": "the largest rise on the whole way from the reactants to the products, any desorption included, in eV", "methods_and_checks": ["Plane-wave PAW DFT on slabs in the DFT code, with no zero-point terms. A learned potential proposed the structures, r²SCAN+rVV10 converged them, and any other method is a single point on those. This sort of step missed our check against measurements. Against 3 measured activation energies of hydrides' and HCl's sticking on Si(001) and Ge(001), with zero-point terms added and the lowest of our mechanisms for each, r²SCAN+rVV10 was off by 0.33 eV on average (98% of their mean size), and too low in each. On the same structures the error was 0.26 eV (77%) in HSE06-D3(BJ), 0.21 eV (62%) in rev-vdW-DF2, 0.19 eV (57%) in RPBE. An apparent activation energy of sticking is only a rough measure of the saddle's energy from the gas. RPBE has no dispersion term, so can put a state that dispersion binds, as it does a large adsorbed molecule, far too high. The methods' agreement is therefore also counted without it."], "members": [{"member": "GaAs", "note": "Its own record lists a doubt. ", "r²SCAN+rVV10": 1.4, "HSE06-D3(BJ)": 1.49, "rev-vdW-DF2": 1.29, "RPBE": 1.5, "ωB97M-V": 1.57}, {"member": "InAs", "note": "Its own record lists a doubt. In its lowest product a fragment is also bonded to a further atom of the surface, and other members may have missed such a form. ", "r²SCAN+rVV10": 1.52, "HSE06-D3(BJ)": 1.59, "rev-vdW-DF2": 1.45, "RPBE": 1.87}], "agreement": {"margin": 0.03, "all methods but RPBE": {"on_each_member's_sign": {"agree": 2, "disagree": 0}, "on_each_pair's_order": {"agree": 1, "disagree": 0}}, "all methods": {"on_each_member's_sign": {"agree": 2, "disagree": 0}, "on_each_pair's_order": {"agree": 1, "disagree": 0}}, "HSE06-D3(BJ) against r²SCAN+rVV10": {"on_each_member's_sign": {"agree": 2, "disagree": 0}, "on_each_pair's_order": {"agree": 1, "disagree": 0}, "mean_difference": 0.08, "mean_absolute_difference_as_percent_of_the_mean_size": 5.5, "mean_absolute_difference_in_changes_between_members_as_percent_of_their_mean_size": 16.7}, "rev-vdW-DF2 against r²SCAN+rVV10": {"on_each_member's_sign": {"agree": 2, "disagree": 0}, "on_each_pair's_order": {"agree": 1, "disagree": 0}, "mean_difference": -0.09, "mean_absolute_difference_as_percent_of_the_mean_size": 6.2, "mean_absolute_difference_in_changes_between_members_as_percent_of_their_mean_size": 33.3}, "RPBE against r²SCAN+rVV10": {"on_each_member's_sign": {"agree": 2, "disagree": 0}, "on_each_pair's_order": {"agree": 1, "disagree": 0}, "mean_difference": 0.225, "mean_absolute_difference_as_percent_of_the_mean_size": 15.4, "mean_absolute_difference_in_changes_between_members_as_percent_of_their_mean_size": 208.3}}}, {"quantity": "the saddle's energy from the gas, in eV", "methods_and_checks": ["Plane-wave PAW DFT on slabs in the DFT code, with no zero-point terms. A learned potential proposed the structures, r²SCAN+rVV10 converged them, and any other method is a single point on those. This sort of step missed our check against measurements. Against 3 measured activation energies of hydrides' and HCl's sticking on Si(001) and Ge(001), with zero-point terms added and the lowest of our mechanisms for each, r²SCAN+rVV10 was off by 0.33 eV on average (98% of their mean size), and too low in each. On the same structures the error was 0.26 eV (77%) in HSE06-D3(BJ), 0.21 eV (62%) in rev-vdW-DF2, 0.19 eV (57%) in RPBE. An apparent activation energy of sticking is only a rough measure of the saddle's energy from the gas. RPBE has no dispersion term, so can put a state that dispersion binds, as it does a large adsorbed molecule, far too high. The methods' agreement is therefore also counted without it."], "members": [{"member": "GaAs", "note": "Its own record lists a doubt. ", "r²SCAN+rVV10": 0.85, "HSE06-D3(BJ)": 0.78, "rev-vdW-DF2": 0.81, "RPBE": 1.5, "ωB97M-V": 1.02}, {"member": "InAs", "note": "Its own record lists a doubt. In its lowest product a fragment is also bonded to a further atom of the surface, and other members may have missed such a form. ", "r²SCAN+rVV10": 0.89, "HSE06-D3(BJ)": 0.79, "rev-vdW-DF2": 0.92, "RPBE": 1.87}], "agreement": {"margin": 0.03, "all methods but RPBE": {"on_each_member's_sign": {"agree": 2, "disagree": 0}, "on_each_pair's_order": {"agree": 0, "disagree": 0, "too_close_to_tell": 1}}, "all methods": {"on_each_member's_sign": {"agree": 2, "disagree": 0}, "on_each_pair's_order": {"agree": 0, "disagree": 0, "too_close_to_tell": 1}}, "HSE06-D3(BJ) against r²SCAN+rVV10": {"on_each_member's_sign": {"agree": 2, "disagree": 0}, "on_each_pair's_order": {"agree": 0, "disagree": 0, "too_close_to_tell": 1}, "mean_difference": -0.085, "mean_absolute_difference_as_percent_of_the_mean_size": 9.8, "mean_absolute_difference_in_changes_between_members_as_percent_of_their_mean_size": 75.0}, "rev-vdW-DF2 against r²SCAN+rVV10": {"on_each_member's_sign": {"agree": 2, "disagree": 0}, "on_each_pair's_order": {"agree": 1, "disagree": 0}, "mean_difference": -0.005, "mean_absolute_difference_as_percent_of_the_mean_size": 4.0, "mean_absolute_difference_in_changes_between_members_as_percent_of_their_mean_size": 175.0}, "RPBE against r²SCAN+rVV10": {"on_each_member's_sign": {"agree": 2, "disagree": 0}, "on_each_pair's_order": {"agree": 1, "disagree": 0}, "mean_difference": 0.815, "mean_absolute_difference_as_percent_of_the_mean_size": 93.7, "mean_absolute_difference_in_changes_between_members_as_percent_of_their_mean_size": 825.0}}}, {"quantity": "the adsorption energy, in eV", "methods_and_checks": ["Plane-wave PAW DFT on slabs in the DFT code, with no zero-point terms. A learned potential proposed the structures, r²SCAN+rVV10 converged them, and any other method is a single point on those. This sort of step missed our check against measurements. Against 3 measured activation energies of hydrides' and HCl's sticking on Si(001) and Ge(001), with zero-point terms added and the lowest of our mechanisms for each, r²SCAN+rVV10 was off by 0.33 eV on average (98% of their mean size), and too low in each. On the same structures the error was 0.26 eV (77%) in HSE06-D3(BJ), 0.21 eV (62%) in rev-vdW-DF2, 0.19 eV (57%) in RPBE. An apparent activation energy of sticking is only a rough measure of the saddle's energy from the gas. RPBE has no dispersion term, so can put a state that dispersion binds, as it does a large adsorbed molecule, far too high. The methods' agreement is therefore also counted without it."], "members": [{"member": "GaAs", "note": "Its own record lists a doubt. ", "r²SCAN+rVV10": -0.55, "HSE06-D3(BJ)": -0.71, "rev-vdW-DF2": -0.47, "RPBE": 0.27, "ωB97M-V": -0.56}, {"member": "InAs", "note": "Its own record lists a doubt. In its lowest product a fragment is also bonded to a further atom of the surface, and other members may have missed such a form. ", "r²SCAN+rVV10": -0.64, "HSE06-D3(BJ)": -0.81, "rev-vdW-DF2": -0.53, "RPBE": 0.28}], "agreement": {"margin": 0.03, "all methods but RPBE": {"on_each_member's_sign": {"agree": 2, "disagree": 0}, "on_each_pair's_order": {"agree": 1, "disagree": 0}}, "all methods": {"on_each_member's_sign": {"agree": 0, "disagree": 2}, "on_each_pair's_order": {"agree": 0, "disagree": 0, "too_close_to_tell": 1}}, "HSE06-D3(BJ) against r²SCAN+rVV10": {"on_each_member's_sign": {"agree": 2, "disagree": 0}, "on_each_pair's_order": {"agree": 1, "disagree": 0}, "mean_difference": -0.165, "mean_absolute_difference_as_percent_of_the_mean_size": 27.7, "mean_absolute_difference_in_changes_between_members_as_percent_of_their_mean_size": 11.1}, "rev-vdW-DF2 against r²SCAN+rVV10": {"on_each_member's_sign": {"agree": 2, "disagree": 0}, "on_each_pair's_order": {"agree": 1, "disagree": 0}, "mean_difference": 0.095, "mean_absolute_difference_as_percent_of_the_mean_size": 16.0, "mean_absolute_difference_in_changes_between_members_as_percent_of_their_mean_size": 33.3}, "RPBE against r²SCAN+rVV10": {"on_each_member's_sign": {"agree": 0, "disagree": 2}, "on_each_pair's_order": {"agree": 0, "disagree": 0, "too_close_to_tell": 1}, "mean_difference": 0.87, "mean_absolute_difference_as_percent_of_the_mean_size": 146.2, "mean_absolute_difference_in_changes_between_members_as_percent_of_their_mean_size": 111.1}}}, {"quantity": "the reaction energy, in eV", "methods_and_checks": ["Plane-wave PAW DFT on slabs in the DFT code, with no zero-point terms. A learned potential proposed the structures, r²SCAN+rVV10 converged them, and any other method is a single point on those. This sort of step missed our check against measurements. Against 3 measured activation energies of hydrides' and HCl's sticking on Si(001) and Ge(001), with zero-point terms added and the lowest of our mechanisms for each, r²SCAN+rVV10 was off by 0.33 eV on average (98% of their mean size), and too low in each. On the same structures the error was 0.26 eV (77%) in HSE06-D3(BJ), 0.21 eV (62%) in rev-vdW-DF2, 0.19 eV (57%) in RPBE. An apparent activation energy of sticking is only a rough measure of the saddle's energy from the gas. RPBE has no dispersion term, so can put a state that dispersion binds, as it does a large adsorbed molecule, far too high. The methods' agreement is therefore also counted without it."], "members": [{"member": "GaAs", "note": "Its own record lists a doubt. ", "r²SCAN+rVV10": -0.9, "HSE06-D3(BJ)": -1.17, "rev-vdW-DF2": -0.71, "RPBE": 0.22, "ωB97M-V": -0.97}, {"member": "InAs", "note": "Its own record lists a doubt. In its lowest product a fragment is also bonded to a further atom of the surface, and other members may have missed such a form. ", "r²SCAN+rVV10": -1.11, "HSE06-D3(BJ)": -1.4, "rev-vdW-DF2": -0.86, "RPBE": 0.18}], "agreement": {"margin": 0.03, "all methods but RPBE": {"on_each_member's_sign": {"agree": 2, "disagree": 0}, "on_each_pair's_order": {"agree": 1, "disagree": 0}}, "all methods": {"on_each_member's_sign": {"agree": 0, "disagree": 2}, "on_each_pair's_order": {"agree": 1, "disagree": 0}}, "HSE06-D3(BJ) against r²SCAN+rVV10": {"on_each_member's_sign": {"agree": 2, "disagree": 0}, "on_each_pair's_order": {"agree": 1, "disagree": 0}, "mean_difference": -0.28, "mean_absolute_difference_as_percent_of_the_mean_size": 27.9, "mean_absolute_difference_in_changes_between_members_as_percent_of_their_mean_size": 9.5}, "rev-vdW-DF2 against r²SCAN+rVV10": {"on_each_member's_sign": {"agree": 2, "disagree": 0}, "on_each_pair's_order": {"agree": 1, "disagree": 0}, "mean_difference": 0.22, "mean_absolute_difference_as_percent_of_the_mean_size": 21.9, "mean_absolute_difference_in_changes_between_members_as_percent_of_their_mean_size": 28.6}, "RPBE against r²SCAN+rVV10": {"on_each_member's_sign": {"agree": 0, "disagree": 2}, "on_each_pair's_order": {"agree": 1, "disagree": 0}, "mean_difference": 1.21, "mean_absolute_difference_as_percent_of_the_mean_size": 119.9, "mean_absolute_difference_in_changes_between_members_as_percent_of_their_mean_size": 81.0}}}]}